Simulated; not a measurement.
{"formula": "Rb3Sb2Br9", "space_group": "P2_1/c", "property": "point defect", "of": {"defect": "Sb vacancy", "site": ["Sb", "4e", 0.3179, 0.5065, 0.1547]}, "method": {"name": "HSE06 supercell at one k-point, with the atoms held where r²SCAN+rVV10 left them after a search in PBEsol, and corrected for its size", "program": "VASP 6.6.1, with our DFT code for the band gap and the permittivities, and pydefect 0.10.1 for the correction", "known_error": "This sort of defect wasn't checked systematically, but donors' levels deeper than 0.1 eV were 0.3 eV from measured ones on average, and anion vacancies' 0.5 eV; it binds localised holes less deeply than our study in r²SCAN, by up to 2 eV in the widest gaps."}, "notes": ["At a charge of −1 or above, the vacancy's holes can bond the anions around it in many ways. So further starting structures brought those anions together, or moved one towards the empty site. The most promising new structures, if any, were also relaxed in r²SCAN+rVV10, and count where it finds them clearly lower. A still lower one isn't ruled out.", "Only the nearest neighbours are listed, so longer bonds may be left out.", "The remaining notes are on the crystal's structure and ground state.", "The gap of a halide in r²SCAN+rVV10 is typically 25 to 35% too narrow, by our tests.", "With spin–orbit coupling a gap in r²SCAN+rVV10 is usually too narrow, so it needn't be nearer the real one than the gap without."], "caution": "Some of these results are doubtful; see the notes after them.", "structure": {"cell": {"a": 13.601, "b": 7.556, "c": 23.527, "beta": 124.83}, "sites": [["Rb", "4e", 0.0469, 0.0262, 0.3969], ["Rb", "4e", 0.3062, 0.5216, 0.7758], ["Rb", "4e", 0.38, 0.0182, 0.0639], ["Sb", "4e", 0.1761, 0.5071, 0.3429], ["Sb", "4e", 0.3179, 0.5065, 0.1547], ["Br", "4e", 0.0529, 0.6781, 0.7563], ["Br", "4e", 0.0935, 0.5642, 0.4204], ["Br", "4e", 0.1427, 0.1987, 0.5588], ["Br", "4e", 0.1841, 0.7009, 0.6086], ["Br", "4e", 0.2428, 0.0735, 0.7465], ["Br", "4e", 0.2942, 0.2148, 0.4132], ["Br", "4e", 0.3711, 0.7068, 0.4227], ["Br", "4e", 0.4028, 0.5566, 0.0774], ["Br", "4e", 0.477, 0.1942, 0.2207]], "relaxed_in": "r²SCAN+rVV10", "starting_structure": "a calculated one from the Materials Project"}, "values": {"host_band_gap_eV": 2.76, "stable_charges": [0, -1, -3], "further_charges_may_be_stable": true, "transition_levels": [{"charges": "0/-1", "above_valence_band_eV": null, "below_conduction_band_eV": null}, {"charges": "-1/-3", "above_valence_band_eV": 1.26, "below_conduction_band_eV": 1.5}]}, "ground_state": {"method": "r²SCAN+rVV10", "program": "our DFT code", "energy_above_hull_meV_per_atom": 0, "magnetic_order": "none"}, "notes_on_the_results": {"notes": ["Charges from +1 to −3 were calculated, in a supercell of 112 atoms whose images lie 15.1 Å apart. There, at one mean-value k-point, away from Γ, VASP relaxed 50 defect structures with PBEsol, and then, with r²SCAN+rVV10, the best at each charge that the defect held. A relaxation stops, often at its first step in the second functional, once it is predicted to gain under 4 meV more in the first or 8 meV in the second, and that gain is counted. One that runs out of steps may have up to 50 meV left. The size correction (after Kumagai and Oba) uses a static permittivity taken as 9.6 to 10.5 by axis. In our DFT code's perturbation theory with r²SCAN a polar vibration is too near zero in frequency to fix the permittivity, and that vibration is taken as real and very soft. Of two sites it is on the one that is lowest at a charge of −3, by 0.10 eV in PBEsol. Its other charges were started only there, and on another site its levels may differ.", "VASP then ran HSE06 on three of the defect's structures and on the perfect cell, with the atoms held. Those are the states that were stable in r²SCAN or might become so, and the hybrid hasn't tested any other charge. The valence-band top is the perfect cell's highest level, moved by r²SCAN's step from its k-point to the true top, and the gap of 2.8 eV is HSE06's by our DFT code. These values leave out spin–orbit coupling, which narrows the ground state's gap by 0.19 eV.", "As the Fermi level rises through the gap, the defect's charge goes from 0 to −1, then −3. (0/−1) isn't settled: at a charge of 0, its hole might trap itself in so polar a crystal, and no distortion that would trap it was calculated. (−1/−3) lies 1.26 eV above the valence-band top and 1.50 eV below the conduction-band bottom. It takes more than one electron at once (negative U), and there the charge −2 lies 0.27 eV higher. It isn't known whether the defect can turn positive.", "Counting from the valence-band top, the study from r²SCAN+rVV10's energies, in the same gap, has (0/−1) not settled; (−1/−2) unsettled at 0.71 eV; (−2/−3) at 1.73 eV. That study's energy at a charge of −2 isn't plain r²SCAN's, whose self-interaction tends to spread a carrier. The trapped hole's energy is taken from its orbital, as calculated in the same structure without that carrier.", "At a charge of −3, one Rb atom nearby moves 1.4 Å towards the site, and then has 6 Br at 3.30 to 3.66 Å, while one other Rb atom moves 0.8 Å towards the site. At a charge of −1, one Br atom nearby moves 2.9 Å, into the empty site, and then has 2 Br at 2.50 to 2.64 Å.", "With self-interaction taken out, the study in r²SCAN traps a hole 1.73 eV from the valence-band top, at a charge of −2. Methods can differ by half an eV or more on such a carrier, even on one structure.", "HSE06 often makes so wide a gap too narrow, by a few tenths of an eV or, in the widest, by over 2 eV, so levels may lie further from one edge or both than is given, and one just inside the true gap may be missed.", "The remaining notes are on the crystal's structure and ground state.", "The ground state's band edges weren't searched for again with spin–orbit coupling, so its gap with that may be too wide."]}, "run_times": {"this_property": ["Our DFT code, r²SCAN single point, 2 runs (56 atoms): 8 s (6 k-points) and 31 s (24 k-points) on 16 vCPUs.", "Our DFT code, r²SCAN single point with band energies, 4 runs (56 atoms): from 39 s (12 k-points, bands at 4 k-points) to 89 s (6 k-points, bands at 38 k-points) on 16 vCPUs, summing to 4.0 min.", "Our DFT code, HSE06 single point with band energies (56 atoms, 4 k-points, bands at 1 k-point): 34 min on 32 vCPUs (Intel Xeon).", "Our DFT code, r²SCAN DFPT Γ-point phonons, permittivity and Born charges with their ground state (56 atoms, 8 k-points, further k-points of its own for the field's response): 15 min on 16 vCPUs (Intel Xeon).", "pydefect, finite-size charge corrections, 63 runs: 2 to 7 s each on 4 vCPUs, summing to 2.6 min.", "Its runs, timed or not, include those on the perfect crystal, and the semilocal search for the defect's structures."]}}